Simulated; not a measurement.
{"formula": "K2Sn2S5", "space_group": "C2/c", "property": "the gap and the moments in a hybrid functional", "method": {"name": "a hybrid functional, starting from the crystal as relaxed in r²SCAN+rVV10", "program": "dft", "settings": {"hybrid": "r2SCAN0"}, "run_in": "r²SCAN0", "as_run": ["The DFT code calculated the crystal as relaxed in r²SCAN+rVV10, with no atom moved, in r²SCAN0, which has 25% exact exchange at every range, with the rest of exchange and correlation from r²SCAN."], "in_general": "Bands and any moments are made self-consistent in the hybrid from the ground state's magnetic order, with atoms held and without spin–orbit coupling. The less a crystal screens, the more exact exchange it needs. In our tests against 125 nonmagnetic solids' measured gaps, HSE06 was mostly nearer where PBE0 gave under 5 eV, which averaged 0.5 too wide. PBE0 was nearer above. Beyond 6.5 eV both fell short. The DFT code gives the levels and the moments, and our own scripts find the band edges among them."}, "notes": ["The DFT code calculated the crystal as relaxed in r²SCAN+rVV10, with no atom moved, in r²SCAN0, which has 25% exact exchange at every range, with the rest of exchange and correlation from r²SCAN."], "values": {"band_gap_by_r²SCAN0_in_eV": 3.3}, "structure": {"cell": {"a": 11.04, "b": 7.705, "c": 11.628, "beta": 108.19}, "sites": [["K", "8f", 0.2219, 0.1653, 0.3177], ["Sn", "8f", 0.0934, 0.3419, 0.9416], ["S", "4e", 0, 0.8236, 0.25], ["S", "8f", 0.02, 0.3677, 0.1191], ["S", "8f", 0.1965, 0.0476, 0.0396]], "relaxed_in": "r²SCAN+rVV10", "starting_structure": "a calculated one from the Materials Project"}, "notes_on_the_results": {"notes": ["Band gap (r²SCAN0): 3.30 eV, indirect, from the zone-boundary point k = (1, 0, 0) to Γ. The least direct gap is 3.51 eV, at Γ. r²SCAN+rVV10's own gap is 1.88 eV, and its least direct gap is 2.14 eV. Here k is in the reciprocal axes of the conventional cell."]}, "run_times": {"this_calculation": ["r²SCAN0 single point with band energies (18 atoms, 24 k-points, bands at 3 k-points): 35 s on 16 vCPUs (AMD EPYC)."]}}